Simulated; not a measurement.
{"formula": "Zr3Pd4Bi4", "space_group": "I-42m", "property": "relaxed structure and formation energy", "method": {"name": "r²SCAN", "program": "dft", "known_error": "On compounds other than oxides and halides in our tests, it missed measured formation enthalpies by 0.06 eV per atom and volumes by 1.6% on average. Its competing phases and elements may have used one too. Put on one zero, their energies agreed within 0.13 meV per atom in nine of ten, but about one magnetic run in fifty ended in another state."}, "notes": ["A learned potential took the relaxation's first steps, and DFT finished it. No distortion of lower symmetry was looked for, except any that an order of spins or orbitals brings, so the crystal may be unstable against one.", "The values with spin–orbit coupling rest on a further run, with no atom moved. All the others leave it out. In our tests on four compounds of Pb, formation energies lay 0.12 eV per atom below measured enthalpies on average without the coupling, and 0.03 below with it.", "The hull is built from a list of measured and predicted phases of these elements, in the same method. Most of those were relaxed by a learned potential and then loosely by DFT, which in a few left the potential's cell as it was.", "In our tests the cohesive energies of 22 transition metals missed by 0.4 eV per atom on average, and a compound carries its elements' errors in proportion.", "Without spin–orbit coupling, which lowers free atoms of Tl, Pb, Bi and Po, the cohesive energy is too high.", "A label such as Zr1 counts that element's sites, in the structure's order.", "Our list of phases has no other structure of this formula, so none was compared.", "Without spin–orbit coupling, the gap in r²SCAN of a compound of Pb, Bi or Po can be far wider than the real one, as it is in PbTe and Bi₂Te₃."], "caution": "Some of these results are doubtful; see the notes after them.", "values": {"formation_energy_eV_per_atom": -0.601, "energy_above_hull_meV_per_atom": 0, "cohesive_energy_eV_per_atom": 4.47, "band_gap_eV": 0.46, "gap_is_direct": false, "least_direct_gap_eV": 1.08, "density_g_per_cm3": 9.54, "volume_Å3_per_atom": 24.29, "magnetic_order": "none", "formation_energy_with_spin_orbit_eV_per_atom": -0.555, "band_gap_with_spin_orbit_eV": 0.45, "least_direct_gap_with_spin_orbit_eV": 0.97, "dimensions_of_bonding": 3, "is_polar": false, "nearest_neighbours_Å": {"Zr–Pd": 2.71, "Pd–Bi": 2.77}, "neighbours": {"Zr1": "4 Pd at 2.71 Å and 6 Bi (4 at 3.24 and 2 at 3.40 Å)", "Zr2": "4 Pd at 2.76 Å and 6 Bi (2 at 3.18 and 4 at 3.25 Å)", "Pd": "3 Zr (1 at 2.71 and 2 at 2.76 Å) and 4 Bi (2 at 2.77 and 2 at 2.83 Å)", "Bi1": "4 Pd at 2.83 Å and 4 Zr (2 at 3.18 and 2 at 3.24 Å)", "Bi2": "4 Pd at 2.77 Å and 5 Zr (4 at 3.25 and 1 at 3.40 Å)"}, "lowest_mixture_of_other_formulas": [{"formula": "ZrPd3", "space_group": "P6_3/mmc", "share_of_atoms": 0.485, "formation_energy_eV_per_atom": -0.847, "structure_is_from": "the Materials Project"}, {"formula": "ZrBi2", "space_group": "Pnnm", "share_of_atoms": 0.455, "formation_energy_eV_per_atom": -0.353, "structure_is_from": "the Materials Project"}, {"formula": "Bi", "share_of_atoms": 0.061}], "energy_above_that_mixture_meV_per_atom": -30}, "structure": {"cell": {"a": 6.483, "c": 12.716}, "sites": [["Zr", "2a", 0, 0, 0], ["Zr", "4d", 0, 0.5, 0.25], ["Pd", "8i", 0.234, 0.234, 0.1298], ["Bi", "4c", 0, 0.5, 0], ["Bi", "4e", 0, 0, 0.2675]], "relaxed_in": "r²SCAN", "before_relaxation": {"source": "a calculated one from the Open Quantum Materials Database", "space_group": "I-42m", "cell": {"a": 6.492, "c": 12.839}, "sites": [["Zr", "2a", 0, 0, 0], ["Zr", "4d", 0, 0.5, 0.25], ["Pd", "8i", 0.2345, 0.2345, 0.1293], ["Bi", "4c", 0, 0.5, 0], ["Bi", "4e", 0, 0, 0.2671]]}}, "notes_on_the_results": {"notes": ["With a gap as narrow as this crystal's, r²SCAN can put the wrong valley lowest, as it does in Ge.", "The formation energy is relative to ω-Zr (lower in r²SCAN than its usual form), fcc Pd (ferromagnetic in r²SCAN, unlike the real metal; the moments lower it by about 10 meV per atom) and rhombohedral Bi.", "The relaxed crystal is itself among the listed phases, one from OQMD.", "No moments survive from a start with parallel spins.", "The band gap is indirect, from the zone-boundary point k = (0.5, 0.5, 0) to the zone-boundary point k = (0, 0, 1). The least direct gap lies at a point near k = (0.14, 0.14, 0). Here k is in the reciprocal axes of the conventional cell."]}, "run_times": {"relaxation_and_ground_state": ["The learned potential PET-MAD, first guess at the structure, which DFT may not use (11 atoms): 10 s on 4 vCPUs (AMD EPYC).", "r²SCAN single point, 4 runs (11 atoms): from 12 s (75 k-points) to 19 s (147 k-points) on 4 vCPUs (AMD EPYC), summing to 66 s.", "r²SCAN relaxation (11 atoms, 75 k-points, 5 steps): 25 s on 4 vCPUs (AMD EPYC).", "r²SCAN single point with band energies, 2 runs (11 atoms, 5×5×5 k-mesh): 36 s (bands at 41 k-points) and 40 s (bands at 62 k-points) on 4 vCPUs (AMD EPYC).", "r²SCAN+SOC single point with band energies (11 atoms, 75 k-points, bands at 10 k-points): 26 s on 16 vCPUs (AMD EPYC).", "Together these used 19 vCPU-minutes."]}}